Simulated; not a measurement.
{"formula": "MgMnSc4S8", "space_group": "R3m", "property": "orbital make-up of the electronic states", "method": {"name": "r²SCAN, with Löwdin's projections of the states", "program": "our DFT code", "known_error": "In our tests on 61 crystals, our DFT code and VASP agreed within 0.05 eV on a centre and 1 point on a share nine times in ten, but another choice of orbitals often changes a share by 10 to 60% of itself, and typically moves a centre by 0.1 eV, or by 0.3 for an early metal's d and 0.7 for a metal's p."}, "notes": ["Our DFT code projects the states on free atoms' orbitals, made orthogonal by Löwdin's method, and our own script averages over energy, so counts and shares are approximate.", "A shell's centre is the mean energy of the middle 80% of its filled states, over all its element's atoms, and its marks are the means around their 10% and 90% points. Its count includes its share of the bonds, so a formally empty shell has one too.", "Energies are from the valence-band top, and states are counted down to −12 eV, or −17 for Sc 3d and S 3p. A shell may have gaps between its marks, so its centre is a mean and needn't be a level. Weight in a distant band can pull a mark far out, and the centre too.", "The shares of the highest filled and the lowest empty state are means over any states that are degenerate with them. Those within 0.3 eV can differ, since a flatter band nearby can outweigh that state.", "The rest of the states lies in shells that aren't named, such as most elements' outer s, or in no orbital, as between the atoms. Most metals' empty p shells aren't projected on, so their neighbours' counts and shares take in part of that weight.", "The d shell of Sc is wide enough to take in part of the neighbours' states, so its weight in the filled states can be too high.", "The remaining notes are on the crystal's structure and ground state.", "r²SCAN can choose the wrong magnetic order, or give one to a crystal that really has none."], "caution": "The crystal's structure or ground state is in some doubt; see the notes after the results.", "values": {"filled_shells": {"Mn 3d": {"electrons_per_atom": 5.3, "centre_eV": -2.48, "lower_mark_eV": -3.9, "upper_mark_eV": -0.5}, "Sc 3d": {"electrons_per_atom": 1.5, "centre_eV": null, "lower_mark_eV": null, "upper_mark_eV": -1.7}, "S 3p": {"electrons_per_atom": 5.0, "centre_eV": -2.74, "lower_mark_eV": -4.2, "upper_mark_eV": -1.4}}, "shares_within_0.3_eV_of_the_valence_band_top_percent": {"S 3p": 53, "Mn 3d": 34, "Sc 3d": 8, "the rest": 4}, "shares_within_0.3_eV_of_the_conduction_band_bottom_percent": {"Sc 3d": 84, "S 3p": 5, "Mn 3d": 3, "the rest": 8}, "shares_of_the_highest_filled_state_percent": {"S 3p": 55, "Mn 3d": 33, "Sc 3d": 9, "the rest": 3}, "shares_of_the_lowest_empty_state_percent": {"Sc 3d": 85, "Mn 3d": 4, "S 3p": 4, "the rest": 6}}, "structure": {"cell": {"a": 7.564, "c": 18.379}, "sites": [["Mg", "3a", 0, 0, 0], ["Mn", "3a", 0, 0, 0.3745], ["Sc", "3a", 0, 0, 0.7572], ["Sc", "9b", 0.1634, 0.8366, 0.2125], ["S", "3a", 0, 0, 0.1345], ["S", "3a", 0, 0, 0.6219], ["S", "9b", 0.1552, 0.8448, 0.4637], ["S", "9b", 0.1767, 0.8233, 0.9579]], "relaxed_in": "r²SCAN", "starting_structure": "a calculated one from the Alexandria database"}, "ground_state": {"method": "r²SCAN", "program": "our DFT code", "energy_above_hull_meV_per_atom": 72, "magnetic_order": "antiferromagnetic"}, "notes_on_the_results": {"notes": ["Part of Sc 3d lies far down, among the s bands, which pull its lower mark down to −9.6 eV, and can pull its centre too, which comes out at −3.25 eV, so neither is given as a value.", "The remaining notes are on the crystal's structure and ground state.", "Without a U, the gap in r²SCAN of a compound with moments on an open d shell can be several times too narrow."]}, "run_times": {"this_property": ["Our DFT code, r²SCAN single point with density of states (28 atoms, 4×4×4 k-mesh, 9×9×9 k-mesh for the density of states, spin-polarised): 2.0 min on 16 vCPUs (AMD EPYC)."]}}